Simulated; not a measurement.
{"formula": "Sc2IrGa5", "space_group": "I4/mmm", "property": "orbital make-up of the electronic states", "method": {"name": "r²SCAN, with Löwdin's projections of the states", "program": "our DFT code", "known_error": "In our tests on 61 crystals, our DFT code and VASP agreed within 0.05 eV on a centre and 1 point on a share nine times in ten, but another choice of orbitals often changes a share by 10 to 60% of itself, and typically moves a centre by 0.1 eV, or by 0.3 for an early metal's d and 0.7 for a metal's p."}, "notes": ["Our DFT code projects the states on free atoms' orbitals, made orthogonal by Löwdin's method, and our own script averages over energy, so counts and shares are approximate.", "A shell's centre is the mean energy of the middle 80% of its filled states, over all its element's atoms, and its marks are the means around their 10% and 90% points. Its count includes its share of the bonds, so a formally empty shell has one too.", "Energies are from the Fermi level, and states are counted down to −12 eV, or −17 for Sc 3d, Ga 4s and Ga 4p. A shell may have gaps between its marks, so its centre is a mean and needn't be a level. Weight in a distant band can pull a mark far out, and the centre too.", "Densities of states are of both spins, and are converged to about 5%, except beside narrow peaks and in dips. Those at the Fermi level are averaged over about 0.1 eV, so beside a steep edge they take in its tail.", "The rest of the states lies in shells that aren't named, such as most elements' outer s, or in no orbital, as between the atoms. Most metals' empty p shells aren't projected on, so their neighbours' counts and shares take in part of that weight.", "The d shell of Sc is wide enough to take in part of the neighbours' states, so its weight in the filled states and at the Fermi level can be too high.", "These states are calculated without spin–orbit coupling, which would split Ir 5d."], "structure": {"cell": {"a": 5.654, "c": 8.107}, "sites": [["Sc", "4c", 0, 0.5, 0], ["Ir", "2a", 0, 0, 0], ["Ga", "2b", 0, 0, 0.5], ["Ga", "8f", 0.25, 0.25, 0.25]], "relaxed_in": "r²SCAN", "starting_structure": "a calculated one from the Alexandria database"}, "values": {"filled_shells": {"Sc 3d": {"electrons_per_atom": 2.1, "centre_eV": -2.41, "lower_mark_eV": -6.3, "upper_mark_eV": -0.3}, "Ir 5d": {"electrons_per_atom": 8.1, "centre_eV": -2.68, "lower_mark_eV": -4.5, "upper_mark_eV": -0.9}, "Ga 4s": {"electrons_per_atom": 1.1, "centre_eV": -6.68, "lower_mark_eV": -10.1, "upper_mark_eV": -2.3}, "Ga 4p": {"electrons_per_atom": 2.1, "centre_eV": -3.84, "lower_mark_eV": -8.5, "upper_mark_eV": -1.0}}, "states_at_the_fermi_level_per_eV_per_atom": 0.42, "mean_states_per_eV_per_atom_in_ranges_from_the_fermi_level": {"−1.5 to 0 eV": 0.45, "−0.3 to 0 eV": 0.41, "0 to 0.3 eV": 0.41, "0 to 1.5 eV": 0.38}, "shares_at_the_fermi_level_percent": {"Sc 3d": 38, "Ga 4p": 27, "Ir 5d": 19, "Ga 4s": 10, "the rest": 7}, "states_at_the_fermi_level_per_eV_per_atom_of_its_element": {"Sc 3d": 0.64, "Ir 5d": 0.65, "Ga 4s": 0.065, "Ga 4p": 0.18}}, "ground_state": {"method": "r²SCAN", "program": "our DFT code", "energy_above_hull_meV_per_atom": 129, "magnetic_order": "none"}, "notes_on_the_results": {"notes": ["Within 1.5 eV of the Fermi level the density of states, per eV and atom and averaged over about 0.1 eV, is highest (0.62) at the lower end of that range. Within 1.5 eV of the Fermi level it is lowest (0.33) at +0.60 eV."]}, "run_times": {"this_property": ["Our DFT code, r²SCAN single point with density of states (8 atoms, 9×9×9 k-mesh, 16×16×16 k-mesh for the density of states): 24 s on 16 vCPUs (Intel Xeon)."]}}